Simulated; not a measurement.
{"formula": "Sr2PrCu2GaO7", "space_group": "Ima2", "property": "magnetic ground state among collinear orders", "method": {"name": "r²SCAN", "program": "our DFT code", "known_error": "On insulators without a U in our tests, it told rightly whether a magnet has a net moment or is an antiferromagnet in 124 of 135, missed measured ordered moments by 0.4 μB on average, and gave an order to 9 of 22 that really have none. Its competing phases and elements may have used one too. Put on one zero, their energies agreed within 0.13 meV per atom in nine of ten, but about one magnetic run in fifty ended in another state."}, "notes": ["The moments are spins alone, and a site's is that within a sphere whose radius is about 0.4 of its atom's shortest bond.", "Pr is calculated as trivalent, with its 4f electrons held in the core, so their moment and levels are left out. Its PAW file is pslibrary's, regenerated with an added f projector that was set by agreement with VASP.", "Pr's filled 4f level can really lie above the anions' bands, and narrow the gap greatly."], "caution": "Some of these results are doubtful; see the notes after them.", "structure": {"cell": {"a": 23.065, "b": 5.551, "c": 5.438}, "sites": [["Sr", "8c", 0.1528, 0.0178, 0], ["Pr", "4a", 0, 0, 0.0035], ["Cu", "8c", 0.0768, 0.5011, 0.0039], ["Ga", "4b", 0.25, 0.5707, 0.9645], ["O", "4b", 0.25, 0.6247, 0.6198], ["O", "8c", 0.0671, 0.2481, 0.2525], ["O", "8c", 0.0696, 0.7503, 0.7545], ["O", "8c", 0.1774, 0.0468, 0.5282]], "relaxed_in": "r²SCAN", "starting_structure": "a calculated one from the Materials Project"}, "values": {"magnetic_order_without_4f_moments": "antiferromagnetic", "kind_of_order_is_decided_in_this_method": true, "net_moment_without_4f_moments_μB_per_formula_unit": 0.0, "site_moments_without_4f_moments_μB": {"Cu": [0.51, -0.51]}, "list_of_orders": [{"order": "the ground state's order (spins opposed in all of the Cu–Cu pairs at 3.55 Å, all at 3.87 Å, all at 3.89 Å and none at 8.01 Å)", "energy_meV_per_magnetic_atom": -63}, {"order": "spins opposed in all of the Cu–Cu pairs at 3.55 Å, all at 3.87 Å, all at 3.89 Å and all at 8.01 Å", "energy_meV_per_magnetic_atom": -63}, {"order": "spins opposed in none of the Cu–Cu pairs at 3.55 Å, all at 3.87 Å, all at 3.89 Å and all at 8.01 Å", "energy_meV_per_magnetic_atom": -58}, {"order": "spins opposed in none of the Cu–Cu pairs at 3.55 Å, all at 3.87 Å, all at 3.89 Å and none at 8.01 Å", "energy_meV_per_magnetic_atom": -58}, {"order": "parallel spins (0.2 μB on Cu)", "energy_meV_per_magnetic_atom": 0}]}, "ground_state": {"method": "r²SCAN", "program": "our DFT code", "energy_above_hull_meV_per_atom": 0}, "notes_on_the_results": {"notes": ["By their coarse meshes of k-points, the list's energies can be several meV off.", "Spins are opposed in all of the Cu–Cu pairs at 3.54 Å and in all at 3.88 Å. The pairs that O bridges at over 140° are Cu–O–Cu at 3.88 Å (170°) and 3.89 Å (167°), all opposed.", "This is the lowest state found from 13 collinear starts. The list's distances and energies, per Cu, are from rougher runs with fewer k-points, on the structure relaxed from parallel spins. With the two compared states relaxed and with the full k-points, this state lies 68 meV per Cu below the state without moments. The list leaves out further states, from −14.3 up. In the list, the state at 0 is a metal.", "Without a U, the gap in r²SCAN of a compound with moments on an open d shell can be several times too narrow."]}}